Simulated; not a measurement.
{"formula": "C8H9CuF8N4Sb", "space_group": "P4/nmm", "property": "band gap and magnetic moments under pressure", "method": {"name": "r²SCAN+rVV10, from cells of slightly less and more volume with the shape and atoms relaxed, at 0 K", "program": "dft", "known_error": "In our tests of r²SCAN on nine mostly stiff crystals without moments, the gap's dE/d ln V was on average 1.0 eV from the measured one and its dE/dP 7 meV per GPa, though a soft crystal's error per GPa can be many times that, and those tests say nothing of a magnet's slopes."}, "notes": ["The slopes leave out spin–orbit coupling, which can change them.", "The remaining notes are on the crystal's structure and ground state.", "Without a U, the gap in r²SCAN+rVV10 of a compound with moments on an open d shell can be several times too narrow.", "r²SCAN+rVV10 can choose the wrong magnetic order, or give one to a crystal that really has none."], "caution": "Some of these results are doubtful; see the notes after them.", "structure": {"origin_choice": 2, "cell": {"a": 9.603, "c": 6.79}, "sites": [["Cu", "2a", 0.75, 0.25, 0], ["Sb", "2c", 0.25, 0.25, 0.4369], ["C", "16k", 0.0326, 0.5694, 0.1649], ["N", "8g", 0.1013, 0.8987, 0], ["H", "2b", 0.75, 0.25, 0.5], ["H", "16k", 0.0607, 0.6248, 0.2976], ["F", "2c", 0.25, 0.25, 0.1586], ["F", "2c", 0.25, 0.25, 0.7157], ["F", "4f", 0.75, 0.25, 0.3333], ["F", "8i", 0.25, 0.0523, 0.4391]], "relaxed_in": "r²SCAN+rVV10", "starting_structure": "a measured one from the Crystallography Open Database"}, "values": {"gap_slope_with_pressure_meV_per_GPa": null, "gap_slope_with_log_volume_eV": null, "least_direct_gap_slope_with_log_volume_eV": null, "log_moment_slope_with_log_volume": null, "hydrostatic_bulk_modulus_GPa": 35.0}, "ground_state": {"method": "r²SCAN+rVV10", "program": "dft", "energy_above_hull_meV_per_atom": 200, "band_gap_eV": 1.64, "band_gap_with_spin_orbit_eV": 1.63, "magnetic_order": "antiferromagnetic"}, "notes_on_the_results": {"notes": ["With 2% less and more volume (steps of 0.02 in ln V), and the shape and atoms relaxed, in the same magnetic order, the pressure changes by +0.75 and −0.65 GPa, which is a bulk modulus of 35.0 GPa. Each 1% of volume changes a by 0.18% and c by 0.64%.", "The r²SCAN+rVV10 gap changes by −30 meV when squeezed and by +21 meV when stretched. Those make no single slope. The squeezed side alone gives a dE/d ln V of 1.49 eV and the stretched side 1.06, and neither counts as a result.", "The least direct gap changes by −28 meV when squeezed and by +20 meV when stretched. Those make no single slope. The squeezed side alone gives a dE/d ln V of 1.42 eV and the stretched side 1.00, and neither counts as a result.", "The moments are too weak for a slope, at 0.039 μB per atom. From the squeezed cell to the stretched one, the integral of the spin density's size is 0.039, 0.039 and 0.039 μB per atom."]}, "run_times": {"this_property": ["r²SCAN+rVV10 relaxation in a fixed cell, 7 runs (62 atoms, 72 k-points, spin-polarised): from 58 s (1 step) to 2.9 min (6 steps) on 16 vCPUs (AMD EPYC), summing to 12 min.", "r²SCAN+rVV10 single point with band energies, 3 runs (62 atoms, 72 k-points, bands at 45 k-points, spin-polarised): 1.7 to 2.2 min each on 16 vCPUs, summing to 5.7 min.", "Together these used 4.7 vCPU-hours."]}}